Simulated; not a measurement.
{"formula": "V3Cr2Ga", "space_group": "P4/mmm", "property": "surface energy and work function", "of": {"face": "(1 0 0)", "terminations": ["3 V, with Cr2Ga at 1.52 Å beneath it as cut", "Cr2Ga, with 3 V at 1.52 Å beneath it as cut"]}, "method": {"name": "r²SCAN on a slab", "program": "dft", "known_error": "In our r²SCAN tests on four faces of Fe and Ni, work functions were 0.25 to 1.0 eV too low, and Fe's mean surface energy matched measurement; other magnets' are untested."}, "notes": ["The slab was started in the crystal's magnetic order, and no other was tried at the face.", "The surface stress is rough: in our test on one face of a metal, it went from 0.8 to 1.9 N/m with the mesh and the thickness.", "The moments are sizes, for each element's outermost atoms, however deep those lie. Each is within a sphere whose radius is about 0.4 of its atom's shortest bond, so a change in that bond at the face changes the value by that alone.", "The slab's two sides differ, so its energy and stress are their means, and any pair of numbers is in the order of the terminations.", "The slab is bare and stoichiometric. A learned potential (PET-OMat) chose its cut and starting positions, from which r²SCAN relaxed it, with its middle held. A reconstruction may have been missed, and no other thickness was tried.", "The remaining notes are on the crystal's structure and ground state.", "r²SCAN puts the magnetic metals Cr, Fe and Co too low in energy beside many of their compounds, so one that has been made can seem unstable, most of all where that element is among its competing phases.", "r²SCAN can give a metal moments that are too large, or that the real one lacks, and can choose the wrong order."], "values": {"mean_surface_energy_J_per_m2": 2.33, "work_function_eV": [3.68, 3.83], "mean_tensile_surface_stress_averaged_over_directions_N_per_m": 1.0, "outer_atoms_move_out_from_slab_middle_A": [{"V": {"least": -0.06, "greatest": 0.07}}, {"Cr": -0.06, "Ga": 0.04}], "moment_within_spheres_of_topmost_atoms_μB": [{"V": 2.08, "Cr": 1.89}, {"V": 1.57, "Cr": 2.91}], "their_moment_within_spheres_in_the_crystal_μB": [{"V": 1.34, "Cr": 1.57}, {"V": 1.34, "Cr": 1.57}]}, "structure": {"cell": {"a": 3.037, "c": 8.658}, "sites": [["V", "1a", 0, 0, 0], ["V", "2g", 0, 0, 0.3213], ["Cr", "2h", 0.5, 0.5, 0.169], ["Ga", "1d", 0.5, 0.5, 0.5]], "relaxed_in": "r²SCAN", "starting_structure": "a calculated one from the Alexandria database", "slab": {"atoms": 48, "thickness_A": 12.1, "surface_cell": {"a": 3.04, "b": 17.32, "gamma": 90.0}}}, "ground_state": {"method": "r²SCAN", "program": "dft", "energy_above_hull_meV_per_atom": 87, "magnetic_order": "antiferromagnetic"}, "notes_on_the_results": {"notes": ["The cut breaks 30.4 V–Cr (2.52 to 2.60 Å), 15.2 V–Ga (2.65 Å), 11.4 V–V (3.04 Å), 7.6 Cr–Cr (3.04 Å) and 3.8 Ga–Ga (3.04 Å) bonds per nm², for the two new faces together.", "Another cut of this face gives 2.41 J/m²."]}, "run_times": {"this_property": ["The learned potential PET-OMat, first guess at the structure, which DFT may not use (12 atoms): 8 s on 4 vCPUs (AMD EPYC).", "The learned potential PET-OMat, screening and relaxations of candidate slabs, 3 runs (at most 96 atoms): from 42 s (1 face) to 2.8 min (12 faces) on 16 vCPUs, summing to 4.7 min.", "r²SCAN relaxation in a fixed cell, 5 runs (spin-polarised, cell with vacuum): from 35 s (12 atoms, 144 k-points, 5 steps) to 7.4 min (48 atoms, 36 k-points, 8 steps) on 16 vCPUs, summing to 16 min.", "r²SCAN single point, 8 runs (spin-polarised): from 30 s (12 atoms, 324 k-points, cell with vacuum) to 9.4 min (48 atoms, 54 k-points, cell with vacuum) on 16 vCPUs, summing to 20 min.", "Together these used 11 vCPU-hours.", "These runs were for 5 cuts of its faces together."]}}